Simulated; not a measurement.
{"formula": "Ta5VSn2", "space_group": "P-4m2", "property": "relaxed structure and formation energy", "method": {"name": "r²SCAN", "program": "dft", "known_error": "On magnetic metals in our tests, it missed measured formation enthalpies by 0.08 eV per atom and volumes by 2% on average. Its competing phases and elements may have used any of our builds. Put on one zero, their energies agreed within 0.13 meV per atom in nine of ten, but about one magnetic run in fifty ended in another state."}, "notes": ["A learned potential took the relaxation's first steps, and DFT finished it. No distortion of lower symmetry was looked for, except any that an order of spins or orbitals brings, so the crystal may be unstable against one.", "The values with spin–orbit coupling rest on a further run, with no atom moved and the spins started along c. All the others leave it out.", "The hull is built from a list of measured and predicted phases of these elements, in the same method. Most of those were relaxed by a learned potential and then loosely by DFT, which in a few left the potential's cell as it was.", "In our tests the cohesive energies of 22 transition metals missed by 0.4 eV per atom on average, and a compound carries its elements' errors in proportion.", "The states at the Fermi level are averaged over about 0.1 eV.", "A label such as Ta1 counts that element's sites, in the structure's order.", "The formation energy is relative to bcc Ta, bcc V and grey Sn.", "Our list of phases has no other structure of this formula, so none was compared.", "r²SCAN puts grey tin, the reference for Sn, about 0.1 eV per atom too far below white tin, the metal (against the real difference in Mehl et al., arXiv:2010.07168). So a metal's formation energy can be about 0.1 eV too high for each Sn atom, as our fit to measured intermetallics also finds, with a wide scatter. That changes its energy above the hull only where elemental Sn is a competing phase.", "r²SCAN can give a metal moments that are too large, or that the real one lacks, and can choose the wrong order."], "values": {"formation_energy_eV_per_atom": -0.074, "energy_above_hull_meV_per_atom": 28, "cohesive_energy_eV_per_atom": 6.45, "band_gap_eV": 0.0, "states_at_fermi_level_per_eV_per_atom": 0.89, "unenhanced_sommerfeld_coefficient_mJ_per_K2_per_mol_of_atoms": 2.1, "density_g_per_cm3": 13.66, "volume_Å3_per_atom": 18.12, "magnetic_order": "antiferromagnetic", "kind_of_order_is_decided_in_this_method": true, "net_moment_μB_per_formula_unit": 0.0, "formation_energy_with_spin_orbit_eV_per_atom": -0.08, "band_gap_with_spin_orbit_eV": 0.0, "states_at_fermi_level_with_spin_orbit_per_eV_per_atom": 0.93, "dimensions_of_bonding": 3, "is_polar": false, "nearest_neighbours_Å": {"Ta–V": 2.62, "Ta–Ta": 2.63, "V–Sn": 2.92}, "neighbours": {"Ta1": "2 V at 2.62 Å (180° apart), 4 Sn at 2.96 Å and 8 Ta at 3.20 Å", "Ta2": "8 Ta (2 at 2.63 and 6 at 3.14 to 3.29 Å), 4 Sn (2 at 2.93 and 2 at 2.94 Å) and 2 V at 3.24 Å", "V": "10 Ta (2 at 2.62 and 8 at 3.24 Å) and 4 Sn at 2.92 Å", "Sn": "2 V at 2.92 Å and 10 Ta (4 at 2.93, 4 at 2.94 and 2 at 2.96 Å) [icosahedron]"}, "lowest_mixture_of_other_formulas": [{"formula": "Ta13Sn3", "space_group": "Pmmm", "share_of_atoms": 0.769, "formation_energy_eV_per_atom": -0.091, "structure_is_from": "our own calculations"}, {"formula": "V2Sn", "space_group": "I4/mmm", "share_of_atoms": 0.188, "formation_energy_eV_per_atom": -0.17, "structure_is_from": "OQMD"}, {"formula": "Sn", "share_of_atoms": 0.043}], "energy_above_that_mixture_meV_per_atom": 28}, "structure": {"cell": {"a": 5.26, "c": 5.24}, "sites": [["Ta", "1a", 0, 0, 0], ["Ta", "4k", 0.2501, 0.5, 0.2414], ["V", "1d", 0, 0, 0.5], ["Sn", "2g", 0, 0.5, 0.7409]], "relaxed_in": "r²SCAN", "before_relaxation": {"source": "a calculated one from the Open Quantum Materials Database", "space_group": "P-4m2", "cell": {"a": 5.286, "c": 5.225}, "sites": [["Ta", "1a", 0, 0, 0], ["Ta", "4k", 0.2509, 0.5, 0.2439], ["V", "1d", 0, 0, 0.5], ["Sn", "2g", 0, 0.5, 0.7399]]}}, "run_times": {"relaxation_and_ground_state": ["The learned potential PET-OMat, first guess at the structure, which DFT may not use (8 atoms): 18 s on 4 vCPUs (Intel Xeon).", "r²SCAN single point, 8 runs: from 10 s (8 atoms, 320 k-points, light settings) to 32 s (8 atoms, 600 k-points, spin-polarised) on 4 vCPUs (AMD EPYC), summing to 2.9 min.", "r²SCAN single point, 6 runs (16 atoms, spin-polarised): from 17 s (192 k-points, light settings) to 31 s (300 k-points) on 16 vCPUs (AMD EPYC), summing to 2.4 min.", "r²SCAN relaxation, 3 runs (spin-polarised): from 15 s (8 atoms, 250 k-points, 5 steps) to 36 s (16 atoms, 175 k-points, 5 steps) on 16 vCPUs (AMD EPYC), summing to 75 s.", "r²SCAN single point with band energies (16 atoms, 300 k-points, bands at 98 k-points, spin-polarised): 55 s on 16 vCPUs (AMD EPYC).", "r²SCAN single point with density of states (16 atoms, 64 k-points, 512-point k-mesh for the density of states, spin-polarised): 21 s on 16 vCPUs (AMD EPYC).", "r²SCAN+SOC single point with density of states (16 atoms, 64 k-points, 512-point k-mesh for the density of states): 49 s on 16 vCPUs (AMD EPYC).", "Together these used 1.7 vCPU-hours."]}}